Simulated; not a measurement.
{"formula": "HfSn2F8", "space_group": "C2/m", "property": "Seebeck coefficient against doping and temperature", "of": {"carriers": "holes"}, "method": {"name": "Boltzmann equation at a constant relaxation time, on r²SCAN's bands with spin–orbit coupling and without rVV10", "program": "The DFT code and BoltzTraP2 26.3.1", "known_error": "In our only tests with gaps over 1 eV in r²SCAN, on three oxides and TiCoSb, whose gaps reach 2.2 eV, it fell short of all 14 measured coefficients, typically by a third."}, "notes": ["BoltzTraP2 interpolated the bands from 435 k-points that symmetry leaves distinct, and misses further points near the edges by about 1 meV.", "Each mass is that of one parabolic band with as many holes and the same conductivity or Seebeck coefficient.", "The values without an axis are for grains of all orientations side by side. In so low a symmetry the axes are the conductivity's principal ones, which are found anew at each doping and temperature.", "While one sign of carrier conducts, the coefficient depends on how the relaxation time changes with energy, and not on its length. The second set of values has scattering in proportion to the density of states, which in doped crystals missed measurements by more, nearly always falling short, and sometimes had the wrong sign.", "Doping only moves the Fermi level in the static crystal's bands, which is crude at 10²¹ per cm³. Phonon drag and polarons are left out, and whether the crystal can be so doped or so heated isn't calculated.", "The remaining notes are on the crystal's structure and ground state.", "The gap of a halide in r²SCAN+rVV10 is typically 25 to 35% too narrow, by our tests."], "caution": "Some of these results are doubtful; see the notes after them.", "structure": {"cell": {"a": 9.391, "b": 7.44, "c": 5.437, "beta": 105.53}, "sites": [["Hf", "2a", 0, 0, 0], ["Sn", "4i", 0.3624, 0, 0.6987], ["F", "4i", 0.1253, 0, 0.7538], ["F", "4i", 0.3922, 0, 0.0929], ["F", "8j", 0.126, 0.1922, 0.2092]], "relaxed_in": "r²SCAN+rVV10", "starting_structure": "a calculated one from the Alexandria database"}, "values": {"net_doping_per_cm3": [1e+18, 1e+19, 1e+20, 1e+21], "seebeck_coefficient_microvolt_per_K": {"300 K": [584, 387, 200, 83], "600 K": [700, 502, 308, 143], "900 K": [756, 558, 361, 174]}, "seebeck_coefficient_with_scattering_by_density_of_states_microvolt_per_K": {"300 K": [520, 323, 139, 12], "600 K": [616, 418, 224, 62], "900 K": [682, 484, 288, 114]}, "seebeck_coefficient_by_axis_microvolt_per_K": {"best conducting": {"300 K": [576, 378, 190, 72], "600 K": [686, 488, 296, 160], "900 K": [763, 565, 371, 202]}, "second": {"300 K": [580, 382, 195, 64], "600 K": [676, 478, 283, 107], "900 K": [723, 525, 327, 168]}, "third": {"300 K": [622, 426, 242, 126], "600 K": [761, 562, 366, 157], "900 K": [782, 583, 382, 136]}}, "conductivity_over_relaxation_time_1e18_per_ohm_m_s": {"300 K": [0.015, 0.15, 1.4, 11], "600 K": [0.011, 0.11, 1.1, 9.1], "900 K": [0.0087, 0.087, 0.86, 7.5]}, "conductivity_over_relaxation_time_by_axis_1e18_per_ohm_m_s": {"best conducting": {"300 K": [0.02, 0.2, 1.9, 12], "600 K": [0.014, 0.14, 1.4, 11], "900 K": [0.011, 0.11, 1.0, 9.6]}, "second": {"300 K": [0.017, 0.17, 1.6, 11], "600 K": [0.012, 0.12, 1.2, 8.4], "900 K": [0.0081, 0.081, 0.79, 6.6]}, "third": {"300 K": [0.0065, 0.065, 0.67, 8.7], "600 K": [0.0078, 0.079, 0.8, 8.1], "900 K": [0.0075, 0.075, 0.74, 6.1]}}, "fermi_level_below_the_valence_band_top_eV": {"300 K": [-0.11, -0.05, 0.02, 0.14], "600 K": [-0.29, -0.17, -0.05, 0.11], "900 K": [-0.5, -0.32, -0.14, 0.06]}, "conductivity_mass_in_electron_masses": {"300 K": [1.9, 1.9, 2.0, 2.6], "600 K": [2.5, 2.5, 2.6, 3.1], "900 K": [3.2, 3.2, 3.3, 3.8]}, "seebeck_mass_in_electron_masses": {"300 K": [2.0, 2.0, 2.1, 2.9], "600 K": [2.5, 2.5, 2.5, 2.8], "900 K": [2.5, 2.5, 2.6, 2.5]}, "highest_power_factor_over_relaxation_time_1e10_W_per_m_K2_s": {"300 K": 7.5, "600 K": 19, "900 K": 23}, "doping_at_that_power_factor_per_cm3": {"300 K": 1e+21, "600 K": 9e+20, "900 K": 9e+20}, "seebeck_coefficient_at_that_power_factor_microvolt_per_K": {"300 K": 83, "600 K": 148, "900 K": 180}, "with_a_coefficient_of_at_least_100_microvolt_per_K": {"highest_power_factor_over_relaxation_time_1e10_W_per_m_K2_s": {"300 K": 6.9}, "doping_at_that_power_factor_per_cm3": {"300 K": 6e+20}, "seebeck_coefficient_at_that_power_factor_microvolt_per_K": {"300 K": 101}}, "gap_of_these_bands_eV": 4.34}, "ground_state": {"method": "r²SCAN+rVV10", "program": "dft", "energy_above_hull_meV_per_atom": 45, "magnetic_order": "none"}, "notes_on_the_results": {"notes": ["The bands have a gap of 4.34 eV, against a gap of 4.39 eV without spin–orbit coupling.", "Within 0.3 eV of their top, the valence bands have maxima at Γ (one valley).", "The highest power factor is sought among the dopings of 10¹⁷ to 10²¹ per cm³ that give the coefficient the carriers' own sign, and leave the Fermi level within 0.5 eV of the gap. At 300 K it is still rising at one of those limits. At 300 K its coefficient is under 100 μV/K in size, so the carriers' own conduction of heat would leave a poor thermoelectric."]}, "run_times": {"this_property": ["r²SCAN single point, 2 runs (11 atoms): 5 s (48 k-points) and 26 s (243 k-points) on 4 vCPUs (AMD EPYC).", "r²SCAN single point with band energies, 3 runs (11 atoms, 48 k-points): from 7 s (bands at 30 k-points) to 12 s (bands at 42 k-points) on 4 vCPUs, summing to 30 s.", "r²SCAN+SOC single point with band energies, 3 runs (11 atoms, 48 k-points): from 15 s (bands at 70 k-points) to 37 s (bands at 219 k-points) on 16 vCPUs (AMD EPYC), summing to 81 s.", "BoltzTraP2, band interpolation and Boltzmann transport (11 atoms, 7 bands, 435 irreducible k-points): 12 s on 4 vCPUs (Intel Xeon).", "BoltzTraP2, band interpolation and search for valleys (11 atoms, 7 bands, 435 irreducible k-points): 5 s on 4 vCPUs (AMD EPYC).", "Together these used 27 vCPU-minutes."]}}